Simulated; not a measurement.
{"formula": "In2SbTe", "space_group": "P4/mmm", "property": "plasma frequency and Fermi velocity", "method": {"name": "r²SCAN+rVV10", "program": "The DFT code and BoltzTraP2 26.3.1", "known_error": "In our tests on 28 metals, its plasma frequencies missed the measured ones by 13% in the median and were mostly too high, most of all in the magnets Fe and FeSn, at 1.7 and 2.6 times the measured."}, "notes": ["BoltzTraP2 interpolated the bands from 180 irreducible k-points. The sums over the Fermi surface are at 300 K, without spin–orbit coupling. The plasma frequency is Drude's, unscreened. All electrons are taken to have one mean free path λ, which isn't calculated. Correlations that make electrons heavier are left out."], "values": {"plasma_frequency_eV": 6.04, "rms_fermi_velocity_1e5_m_per_s": 11.2, "resistivity_times_mean_free_path_1e-16_ohm_m2": 16.2, "lowest_plasma_frequency_eV": 5.82, "highest_plasma_frequency_eV": 6.15, "resistivity_times_mean_free_path_along_best_axis_1e-16_ohm_m2": 15.3, "resistivity_times_mean_free_path_along_worst_axis_1e-16_ohm_m2": 18.3}, "structure": {"cell": {"a": 4.324, "c": 6.1}, "sites": [["In", "1a", 0, 0, 0], ["In", "1d", 0.5, 0.5, 0.5], ["Sb", "1b", 0, 0, 0.5], ["Te", "1c", 0.5, 0.5, 0]], "relaxed_in": "r²SCAN+rVV10", "starting_structure": "a calculated one from the Alexandria database"}, "ground_state": {"method": "r²SCAN+rVV10", "program": "dft", "energy_above_hull_meV_per_atom": 67, "magnetic_order": "none"}, "notes_on_the_results": {"notes": ["The plasma frequency is 6.15 eV in the ab plane and 5.82 along c, with a root mean square of 6.04. On their own k-mesh, these sums have 0.31 states per eV and atom at the Fermi level.", "The resistivity times λ is 15.3 × 10⁻¹⁶ Ω m² in the ab plane and 18.3 along c, with a harmonic mean of 16.2."]}, "run_times": {"this_property": ["r²SCAN+rVV10 single point with band energies, 2 runs (4 atoms, 392 k-points): 9 s (bands at 75 k-points) and 10 s (bands at 180 k-points) on 4 vCPUs (AMD EPYC).", "r²SCAN+rVV10 single point with band energies (4 atoms, 392 k-points, bands at 320 k-points): 9 s on 16 vCPUs (AMD EPYC).", "BoltzTraP2, band interpolation and Boltzmann transport, 2 runs (4 atoms): 6 s (3 bands, 75 irreducible k-points) and 8 s (4 bands, 180 irreducible k-points) on 4 vCPUs (AMD EPYC).", "Together these used 4.6 vCPU-minutes."]}}